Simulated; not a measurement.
{"formula": "KHoSiS4", "space_group": "P2_1", "property": "relaxed structure and formation energy", "method": {"name": "r²SCAN", "program": "our DFT code", "known_error": "On compounds of trivalent lanthanides with 4f in the core in our tests, it missed measured volumes by 1.5% and five formation enthalpies by 0.1 eV per atom on average. Its competing phases and elements may have used any of our builds. Put on one zero, their energies agreed within 0.13 meV per atom in nine of ten, but about one magnetic run in fifty ended in another state."}, "notes": ["A learned potential took the relaxation's first steps, and DFT finished it. No distortion of lower symmetry was looked for, except any that an order of spins or orbitals brings, so the crystal may be unstable against one.", "The hull is built from a list of measured and predicted phases of these elements, in the same method. Most of those were relaxed by a learned potential and then loosely by DFT, which in a few left the potential's cell as it was.", "A label such as S1 counts that element's sites, in the structure's order.", "Ho is calculated as trivalent, with its 4f electrons held in the core, so their moment and levels are left out. Its PAW file is pslibrary's, regenerated with an added f projector that was set by agreement with VASP.", "Holding 4f in the core leaves false steps in formation energy from one lanthanide to the next. The energy above the hull mostly cancels these steps. A frozen 4f shell overstates the lanthanides' contraction. In our r²SCAN tests against measured cells, insulators' volumes were typically 2% too large with Pr or Nd and 1 to 2% too small with Dy to Tm, against 0.5% too large with Y, La or Lu.", "The gap in r²SCAN is usually too narrow, but the 4f levels that are left out, above all Pr's and Tb's, can really lie inside a wide gap, and make the real one narrower still."], "structure": {"cell": {"a": 6.375, "b": 6.6, "c": 8.584, "beta": 107.44}, "sites": [["K", "2a", 0.2323, 0, 0.4353], ["Ho", "2a", 0.2706, 0.0216, 0.9502], ["Si", "2a", 0.2779, 0.484, 0.1739], ["S", "2a", 0.0772, 0.4282, 0.9318], ["S", "2a", 0.08, 0.4851, 0.3298], ["S", "2a", 0.4761, 0.7492, 0.2], ["S", "2a", 0.48, 0.752, 0.78]], "relaxed_in": "r²SCAN", "before_relaxation": {"source": "a guess, made by putting other elements into another crystal's structure, and relaxing or resizing it with learned potentials", "space_group": "P2_1", "cell": {"a": 6.411, "b": 6.626, "c": 8.637, "beta": 107.62}, "sites": [["K", "2a", 0.2324, 0, 0.4361], ["Ho", "2a", 0.2708, 0.0184, 0.9509], ["Si", "2a", 0.2773, 0.4801, 0.1717], ["S", "2a", 0.0748, 0.4197, 0.9318], ["S", "2a", 0.0802, 0.4813, 0.3272], ["S", "2a", 0.475, 0.7452, 0.1974], ["S", "2a", 0.4791, 0.7498, 0.7812]]}}, "values": {"formation_energy_eV_per_atom": -1.646, "energy_above_hull_meV_per_atom": 0, "band_gap_eV": 3.27, "gap_is_direct": false, "least_direct_gap_eV": 3.31, "density_g_per_cm3": 3.47, "volume_Å3_per_atom": 24.61, "magnetic_order_without_4f_moments": "none", "dimensions_of_bonding": 3, "is_polar": true, "nearest_neighbours_Å": {"Si–S": 2.1, "Ho–S": 2.76, "K–S": 3.21}, "neighbours": {"K": "8 S at 3.21 to 3.58 Å [1 more S at 4.24 Å]", "Ho": "7 S at 2.76 to 2.94 Å", "Si": "4 S (1 at 2.10, 1 at 2.12 and 2 at 2.13 Å) [SiS₄ tetrahedron, angles 101 to 115°]", "S1": "1 Si at 2.12 Å, 2 Ho at 2.77 and 2.94 Å and 1 K at 3.21 Å", "S2": "1 Si at 2.10 Å, 1 Ho at 2.76 Å and 3 K (1 at 3.23, 1 at 3.39 and 1 at 3.58 Å)", "S3 and S4": "1 Si at 2.13 Å, 2 Ho at 2.79 to 2.87 Å and 2 K at 3.33 to 3.53 Å"}, "shortest_distances_of_other_pairs_Å": {"Ho–Si": 3.35, "K–Si": 3.84}, "lowest_mixture_of_other_formulas": [{"formula": "K2Si2S5", "space_group": "C2/c", "share_of_atoms": 0.643, "formation_energy_eV_per_atom": -1.166, "structure_is_from": "OQMD"}, {"formula": "Ho2S3", "space_group": "Ia-3", "share_of_atoms": 0.357, "formation_energy_eV_per_atom": -2.411, "structure_is_by_analogy": true}], "energy_above_that_mixture_meV_per_atom": -35}, "notes_on_the_results": {"notes": ["Through its 7 S, Ho shares edges with 2 Ho and 3 Si, and corners with 2 Ho and 1 Si. Through its 4 S, Si shares edges with 3 Ho, and a corner with 1 Ho. That count leaves out K.", "The formation energy is relative to bcc K, hcp Ho (taken without spin, though weak 5d moments would lower that metal by about 20 meV per atom in r²SCAN with 4f frozen), diamond Si and orthorhombic S₈.", "Another structure of this formula, one built by analogy with a form of KLaSiS₄, in space group P2_1/m, lies 10 meV per atom above the crystal.", "The relaxed crystal is itself among the listed phases, one built by analogy with a form of KYSiS₄.", "No moments survive from a start with parallel spins.", "The band gap is indirect, from a point near k = (0.37, 0, −0.57) to a point near k = (0.44, 0, −0.14). At their nearest, the two edges' k-points lie 0.25 Å⁻¹ apart. The least direct gap lies at the zone-boundary point k = (0.5, 0, −0.5). Here k is in the reciprocal axes of the conventional cell."]}, "run_times": {"relaxation_and_ground_state": ["The learned potential PET-OMat, first guess at the structure, which DFT may not use (14 atoms): 14 s on 4 vCPUs (Intel Xeon).", "Our DFT code, r²SCAN single point (14 atoms, 30 k-points, spin-polarised): 37 s on 4 vCPUs (Intel Xeon).", "Our DFT code, r²SCAN single point (14 atoms, 120 k-points): 14 s on 16 vCPUs (Intel Xeon).", "Our DFT code, r²SCAN relaxation (14 atoms, 30 k-points, 7 steps): 8 s on 16 vCPUs (AMD EPYC).", "Our DFT code, r²SCAN single point with band energies (14 atoms, 30 k-points, bands at 76 k-points): 15 s on 16 vCPUs (Intel Xeon).", "Our DFT code, r²SCAN single point with band energies, 3 runs (14 atoms, 30 k-points): from 27 s (bands at 20 k-points) to 45 s (bands at 26 k-points) on 4 vCPUs (Intel Xeon), summing to 99 s.", "Together these used 20 vCPU-minutes."]}}